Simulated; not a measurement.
{"formula": "V6IrPt", "space_group": "Pm-3", "property": "relaxed structure and formation energy", "method": {"name": "r²SCAN", "program": "our DFT code", "known_error": "On alloys and other crystals with few anions or none in our tests, it missed measured formation enthalpies by 0.05 eV per atom and volumes by 1.5% on average. Its competing phases and elements may have used any of our builds. Put on one zero, their energies agreed within 0.13 meV per atom in nine of ten, but about one magnetic run in fifty ended in another state."}, "notes": ["A learned potential took the relaxation's first steps, and DFT finished it. No distortion of lower symmetry was looked for, except any that an order of spins or orbitals brings, so the crystal may be unstable against one.", "The values with spin–orbit coupling rest on a further run, with no atom moved. All the others leave it out. In our tests on six compounds, our DFT code and VASP differed by 0.01 eV per atom on average in the coupling's effect on the formation energy.", "The hull is built from a list of measured and predicted phases of these elements, in the same method. Most of those were relaxed by a learned potential and then loosely by DFT, which in a few left the potential's cell as it was.", "In our tests the cohesive energies of 22 transition metals missed by 0.4 eV per atom on average, and a compound carries its elements' errors in proportion.", "The states at the Fermi level are averaged over about 0.1 eV.", "The formation energy is relative to bcc V, fcc Ir and fcc Pt.", "Our list of phases has no other structure of this formula, so none was compared."], "structure": {"cell": {"a": 4.769}, "sites": [["V", "6f", 0.2482, 0, 0.5], ["Ir", "1a", 0, 0, 0], ["Pt", "1b", 0.5, 0.5, 0.5]], "relaxed_in": "r²SCAN", "before_relaxation": {"source": "a calculated one from the Open Quantum Materials Database", "space_group": "Pm-3", "cell": {"a": 4.774}, "sites": [["V", "6f", 0.2478, 0, 0.5], ["Ir", "1a", 0, 0, 0], ["Pt", "1b", 0.5, 0.5, 0.5]]}}, "values": {"formation_energy_eV_per_atom": -0.523, "energy_above_hull_meV_per_atom": 4, "cohesive_energy_eV_per_atom": 5.63, "band_gap_eV": 0.0, "states_at_fermi_level_per_eV_per_atom": 0.99, "unenhanced_sommerfeld_coefficient_mJ_per_K2_per_mol_of_atoms": 2.33, "density_g_per_cm3": 10.61, "volume_Å3_per_atom": 13.56, "magnetic_order": "none", "formation_energy_with_spin_orbit_eV_per_atom": -0.534, "band_gap_with_spin_orbit_eV": 0.0, "states_at_fermi_level_with_spin_orbit_per_eV_per_atom": 0.95, "dimensions_of_bonding": 3, "is_polar": false, "nearest_neighbours_Å": {"V–V": 2.37, "V–Ir": 2.66, "V–Pt": 2.67}, "neighbours": {"V": "10 V (1 at 2.37, 1 at 2.40 and 8 at 2.92 Å), 2 Ir at 2.66 Å and 2 Pt at 2.67 Å", "Ir": "12 V at 2.66 Å [icosahedron]", "Pt": "12 V at 2.67 Å [icosahedron]"}, "lowest_mixture_of_other_formulas": [{"formula": "V3Ir", "space_group": "Pm-3n", "share_of_atoms": 0.5, "formation_energy_eV_per_atom": -0.563, "structure_is_from": "the Materials Project"}, {"formula": "V3Pt", "space_group": "Pm-3n", "share_of_atoms": 0.5, "formation_energy_eV_per_atom": -0.492, "structure_is_from": "the Materials Project"}], "energy_above_that_mixture_meV_per_atom": 4}, "notes_on_the_results": {"notes": ["The relaxed crystal is itself among the listed phases, one from OQMD.", "No lower state came from starting with parallel or opposed spins."]}, "run_times": {"relaxation_and_ground_state": ["The learned potential PET-OMat, first guess at the structure, which DFT may not use (8 atoms): 8 s on 4 vCPUs (AMD EPYC).", "Our DFT code, r²SCAN single point, 8 runs (8 atoms): from 7 s (5×5×5 k-mesh, spin-polarised) to 29 s (432 k-points, spin-polarised, light settings) on 4 vCPUs (AMD EPYC), summing to 1.7 min.", "Our DFT code, r²SCAN single point, 3 runs (16 atoms, spin-polarised, light settings): from 13 s (6×6×6 k-mesh) to 29 s (216 k-points) on 16 vCPUs (AMD EPYC), summing to 56 s.", "Our DFT code, r²SCAN relaxation (8 atoms, 432 k-points, 5 steps): 12 s on 4 vCPUs (AMD EPYC).", "Our DFT code, r²SCAN single point with band energies (8 atoms, 432 k-points, bands at 121 k-points): 16 s on 4 vCPUs (AMD EPYC).", "Our DFT code, r²SCAN single point with density of states (8 atoms, 250 k-points, 2,000-point k-mesh for the density of states): 12 s on 4 vCPUs (AMD EPYC).", "Our DFT code, r²SCAN+SOC single point with density of states (8 atoms, 250 k-points, 2,000-point k-mesh for the density of states): 14 s on 16 vCPUs (AMD EPYC).", "Together these used 29 vCPU-minutes."]}}